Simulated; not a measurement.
{"material": "amorphous SiO₂/largely crystalline HfO₂ with an oxide layer of 75% Sc and 25% Al", "family": "dipole layers between amorphous silica and largely crystalline hafnia", "design": {"dopant": "Sc", "codopant": "Al", "share": 25}, "added_cations_1e14_per_cm2": {"Al": 1.81, "Sc": 5.44}, "method": "Learned potentials made this structure. NEP89 quenched the two films, and PET-MAD relaxed them, and then, with every mass set to 25 u, melted the middle of the stack at 5000 K, held it at 3200 K for 4.5 ps, cooled it to 1400 K in 9 ps and then to 100 K, and relaxed it. r²SCAN at 500 eV (PAW, Γ point, dipole correction) then relaxed it for up to 12 steps, towards 0.12 eV/Å. Atoms tagged 0 stayed where the potentials put them, and those tagged 2 moved as one body. The undoped stacks' and crystalline oxides' values were calculated beforehand in the DFT code, with the same PAW files. A threshold shift is the vacuum step of a blank, which is the same stack with a layer of HfO₂, less this stack's.", "check_against_measurements": "This method missed its check: for six elements, differences between mean shifts were 0.32 V off, where 0.25 was allowed and predicting no change gives 0.44. That supports a large change's direction, and not its size. The other quantities are unchecked. Measured with Al alone, in other stacks: +40 mV for each 10¹⁴/cm² (Suarez-Segovia et al., IEEE Electron Device Letters), and +0.12 V for 0.56 nm of its oxide (Zheng et al., IEEE Transactions on Electron Devices, 2022). Measured with Sc alone, in other stacks: −0.05 V for a whole film of its oxide, with fixed charge taken out (Adachi et al., ECS Transactions 11(4), 157, 2007).", "limits": "There is no silicon channel, gate metal or fixed charge, and the layer was put at the interface by hand. The potentials have no explicit long-range electrostatics. PET-MAD's energies favour large dipoles more than r²SCAN's do, so it probably exaggerates differences between layers. The slab's free faces can set its gap. The melt's height is fixed by an assumed volume for each oxide, which the added thickness mostly repeats.", "note": "This is one small glass. Its step scatters from glass to glass by 0.6 to 1.2 V, depending on the layer, so only the mean of many is a prediction. A state's shares are as the DFT code divides it among the atoms, and another division would give other shares.", "zero_of_the_shifts": "The blank only adds HfO₂ to HfO₂, which should shift nothing, yet its vacuum step lies 0.26 ± 0.05 V from that of the stack with no layer, for an unknown cause. So the zero of these shifts is unsure by about that much, and those from the blank were mostly more negative than the measured ones. This layer's mean shift is negative from the blank and positive from the stack with no layer, so the calculation doesn't show which way it moves a threshold.", "threshold_shift_of_all_cells_V": {"mean": -0.063, "standard_error": 0.067, "cells": 127, "mean_from_the_stack_with_no_layer": 0.198}, "r2SCAN": {"vacuum_step_hafnia_less_silica_eV": -1.612, "slab_gap_eV": 4.287, "highest_filled_state_shares": {"O": 0.95, "Si": 0.0, "Hf": 0.05, "Sc": 0.0, "Al": 0.0}, "lowest_empty_state_shares": {"O": 0.37, "Si": 0.0, "Hf": 0.42, "Sc": 0.21, "Al": 0.0}, "threshold_shift_V": -0.312, "largest_force_left_eV_per_angstrom": 0.101, "dopants": {"Al": {"effective_coordination_number": 4.39, "oxygen_bond_angstrom": 1.794, "share_of_its_oxygens_on_Si": 0.38, "share_of_its_oxygens_on_Hf": 0.75}, "Sc": {"effective_coordination_number": 4.48, "oxygen_bond_angstrom": 2.032, "share_of_its_oxygens_on_Si": 0.21, "share_of_its_oxygens_on_Hf": 0.83}}, "Si_O_Si_bridges": 43, "oxygens_on_one_Si": 10, "O_O_bonds": 0}, "structure_from_the_learned_potentials": {"cell_angstrom": [10.5, 10.5, 29.0], "elements": "O O O O O Si O Si O O O O Si O Si O Si O Si O O O O Si O Si Si Si O Si O O O Si O Si Si O Si Si O O Si O O Si O Si O O O O O O O Si Si O O O O Si O O O O O O Si O O Si O O O O Hf O Hf Hf Hf Hf O O O O O O O Hf O O O O O O Hf O Hf Hf O O O O O O Hf O O O O Hf O Hf O O O Hf O Hf O O O O Hf O O O O O Hf Hf Hf O O Hf Hf O O Hf O Hf Hf Hf O Sc Sc O Sc O O Sc Sc O O O O O O Sc Al Al O O", "tags": "11101000101010011001111111101001000111111101001000110011101000000100001011211122222121222121112122121111212211212121222222112212221211111211211211111111111111111111", "positions_angstrom": [[4.832, 1.176, 10.706], [2.355, 7.762, 10.105], [3.132, 6.075, 11.925], [7.817, 4.798, 8.237], [0.524, 2.653, 14.874], [1.522, 1.25, 6.486], [5.402, 3.393, 7.98], [4.64, 0.647, 6.617], [7.318, 9.376, 13.828], [2.52, 8.545, 5.666], [4.35, 4.638, 10.037], [1.077, 5.396, 6.967], [4.844, 10.47, 9.634], [9.558, 6.74, 8.198], [8.636, 4.002, 7.08], [9.472, 1.081, 9.696], [1.848, 6.63, 11.082], [3.071, 0.876, 6.372], [10.462, 2.067, 8.839], [6.49, 6.72, 14.241], [1.427, 5.349, 10.18], [7.545, 6.96, 9.672], [9.366, 0.312, 12.403], [0.313, 4.34, 10.801], [7.268, 0.845, 11.116], [0.311, 8.758, 15.073], [6.489, 6.155, 12.738], [1.106, 8.886, 6.383], [7.983, 3.299, 14.104], [4.436, 5.568, 5.985], [0.708, 10.421, 5.923], [5.572, 1.176, 13.223], [4.964, 9.688, 5.983], [10.241, 6.297, 6.778], [1.336, 2.779, 5.88], [8.629, 9.414, 12.897], [4.004, 4.742, 11.608], [9.868, 8.765, 13.764], [7.784, 3.613, 12.549], [8.822, 1.247, 11.19], [3.341, 3.379, 12.1], [9.42, 5.037, 10.313], [2.011, 4.146, 6.513], [8.93, 2.809, 11.678], [1.316, 8.785, 8.01], [4.153, 4.334, 8.464], [0.724, 7.021, 12.14], [5.995, 3.208, 6.456], [0.04, 7.7, 6.0], [4.352, 5.691, 7.606], [0.579, 4.263, 12.45], [1.458, 7.584, 14.92], [7.597, 3.036, 6.35], [9.241, 5.176, 6.111], [3.271, 10.044, 9.685], [5.967, 1.584, 11.758], [6.958, 8.134, 10.624], [9.753, 3.099, 7.822], [8.238, 8.7, 11.467], [5.626, 4.54, 5.591], [3.855, 8.33, 7.905], [4.02, 8.399, 6.275], [4.667, 7.1, 5.539], [5.421, 1.825, 5.851], [1.115, 1.322, 8.031], [5.942, 9.25, 9.944], [2.792, 3.655, 7.866], [5.012, 0.698, 8.201], [2.661, 8.774, 8.927], [3.067, 4.83, 5.471], [5.162, 5.131, 12.789], [8.626, 5.834, 9.166], [6.238, 8.357, 16.451], [4.783, 0.612, 19.127], [2.107, 2.034, 23.528], [4.818, 9.933, 15.174], [2.74, 5.792, 18.245], [7.454, 0.222, 17.947], [7.356, 8.432, 23.101], [2.105, 5.846, 22.006], [0.356, 8.433, 23.104], [0.357, 3.181, 23.103], [7.357, 6.959, 21.713], [7.659, 6.082, 17.719], [0.356, 9.683, 21.519], [3.735, 6.717, 16.566], [0.357, 1.71, 21.713], [5.607, 7.287, 23.527], [0.357, 4.433, 21.52], [5.59, 10.283, 17.218], [9.104, 9.726, 23.474], [3.802, 4.022, 18.286], [9.898, 8.404, 16.347], [3.066, 1.764, 14.554], [9.105, 2.034, 23.527], [5.894, 8.693, 18.956], [3.857, 8.432, 23.104], [7.355, 1.709, 21.713], [4.362, 5.856, 14.76], [5.606, 5.845, 22.005], [9.622, 3.182, 17.237], [9.059, 3.115, 19.812], [9.121, 0.345, 19.929], [2.196, 0.294, 19.859], [2.106, 7.285, 23.529], [9.211, 5.721, 19.819], [5.605, 0.596, 22.003], [9.106, 7.285, 23.528], [9.363, 8.331, 18.881], [1.913, 5.525, 19.98], [3.854, 4.431, 21.522], [0.246, 4.308, 19.455], [7.356, 9.682, 21.517], [8.798, 1.754, 18.362], [3.854, 9.682, 21.52], [3.974, 7.128, 19.015], [2.104, 9.727, 23.477], [2.105, 0.596, 22.004], [0.356, 6.96, 21.714], [9.106, 0.597, 22.002], [5.606, 2.036, 23.528], [5.605, 4.477, 23.479], [0.694, 5.623, 17.784], [0.036, 0.602, 17.768], [7.356, 3.181, 23.104], [3.856, 1.709, 21.714], [2.892, 1.661, 17.256], [3.856, 6.958, 21.717], [7.354, 4.432, 21.52], [2.103, 4.476, 23.48], [7.554, 4.642, 19.381], [9.106, 5.846, 22.004], [5.712, 6.954, 17.884], [5.497, 4.912, 16.061], [5.956, 5.754, 19.69], [3.596, 9.141, 19.383], [3.195, 2.07, 19.076], [9.106, 4.475, 23.477], [2.528, 4.908, 14.469], [9.553, 6.759, 17.352], [5.606, 9.727, 23.476], [0.368, 9.746, 19.266], [2.056, 3.173, 13.609], [3.856, 3.181, 23.104], [6.398, 3.149, 11.811], [5.369, 3.318, 17.107], [0.698, 6.067, 13.835], [5.534, 1.596, 16.168], [3.149, 8.663, 15.636], [4.293, 7.773, 14.248], [1.423, 2.79, 19.351], [1.284, 1.313, 16.229], [7.751, 9.346, 19.443], [1.756, 8.389, 18.946], [6.057, 7.309, 11.706], [3.72, 9.433, 17.42], [1.354, 9.987, 15.362], [6.989, 3.078, 18.224], [9.811, 5.724, 15.379], [9.411, 3.765, 15.374], [6.005, 8.498, 14.63], [4.692, 1.111, 14.659], [0.624, 2.939, 10.055], [7.769, 5.25, 12.366]]}, "structure_after_r2SCAN": {"cell_angstrom": [10.5, 10.5, 29.0], "elements": "O O O O O Si O Si O O O O Si O Si O Si O Si O O O O Si O Si Si Si O Si O O O Si O Si Si O Si Si O O Si O O Si O Si O O O O O O O Si Si O O O O Si O O O O O O Si O O Si O O O O Hf O Hf Hf Hf Hf O O O O O O O Hf O O O O O O Hf O Hf Hf O O O O O O Hf O O O O Hf O Hf O O O Hf O Hf O O O O Hf O O O O O Hf Hf Hf O O Hf Hf O O Hf O Hf Hf Hf O Sc Sc O Sc O O Sc Sc O O O O O O Sc Al Al O O", "tags": "11101000101010011001111111101001000111111101001000110011101000000100001011211122222121222121112122121111212211212121222222112212221211111211211211111111111111111111", "positions_angstrom": [[4.755, 1.161, 10.705], [2.411, 7.756, 10.112], [3.069, 6.048, 11.933], [7.817, 4.798, 8.237], [0.357, 2.686, 14.815], [1.522, 1.25, 6.486], [5.402, 3.393, 7.98], [4.64, 0.647, 6.617], [7.143, 9.399, 13.744], [2.52, 8.545, 5.666], [4.318, 4.638, 10.037], [1.077, 5.396, 6.967], [4.793, 10.472, 9.62], [9.558, 6.74, 8.198], [8.636, 4.002, 7.08], [9.459, 1.091, 9.697], [1.823, 6.64, 11.058], [3.071, 0.876, 6.372], [10.462, 2.067, 8.839], [6.336, 6.745, 14.184], [1.408, 5.366, 10.138], [7.511, 6.944, 9.635], [9.251, 0.285, 12.377], [0.299, 4.357, 10.761], [7.196, 0.861, 11.051], [0.108, 8.721, 14.997], [6.376, 6.129, 12.706], [1.106, 8.886, 6.383], [7.819, 3.307, 14.064], [4.436, 5.568, 5.985], [0.708, 10.421, 5.923], [5.533, 1.256, 13.203], [4.964, 9.688, 5.983], [10.241, 6.297, 6.778], [1.336, 2.779, 5.88], [8.47, 9.401, 12.839], [3.931, 4.708, 11.597], [9.666, 8.681, 13.693], [7.688, 3.618, 12.502], [8.753, 1.248, 11.164], [3.226, 3.363, 12.063], [9.394, 5.039, 10.319], [2.011, 4.146, 6.513], [8.859, 2.799, 11.682], [1.316, 8.785, 8.01], [4.153, 4.334, 8.464], [0.666, 7.043, 12.068], [5.995, 3.208, 6.456], [0.04, 7.7, 6.0], [4.352, 5.691, 7.606], [0.494, 4.285, 12.403], [1.266, 7.57, 14.827], [7.597, 3.036, 6.35], [9.241, 5.176, 6.111], [3.214, 10.078, 9.65], [5.905, 1.603, 11.716], [6.859, 8.091, 10.571], [9.753, 3.099, 7.822], [8.113, 8.681, 11.42], [5.626, 4.54, 5.591], [3.855, 8.33, 7.905], [4.02, 8.399, 6.275], [4.667, 7.1, 5.539], [5.421, 1.825, 5.851], [1.115, 1.322, 8.031], [5.853, 9.224, 9.92], [2.792, 3.655, 7.866], [5.012, 0.698, 8.201], [2.661, 8.774, 8.927], [3.067, 4.83, 5.471], [5.074, 5.077, 12.792], [8.626, 5.834, 9.166], [5.994, 8.329, 16.348], [4.556, 0.575, 19.039], [1.842, 1.94, 23.364], [4.663, 9.95, 15.068], [2.475, 5.768, 18.091], [7.219, 0.178, 17.805], [7.092, 8.337, 22.937], [1.84, 5.751, 21.842], [0.091, 8.338, 22.94], [0.092, 3.087, 22.939], [7.092, 6.864, 21.549], [7.452, 6.058, 17.604], [0.091, 9.589, 21.355], [3.387, 6.779, 16.391], [0.092, 1.616, 21.55], [5.343, 7.192, 23.363], [0.092, 4.339, 21.357], [5.343, 10.28, 17.126], [8.839, 9.631, 23.311], [3.526, 3.969, 18.126], [9.714, 8.377, 16.283], [2.913, 1.73, 14.438], [8.84, 1.94, 23.363], [5.623, 8.669, 18.819], [3.592, 8.337, 22.94], [7.09, 1.615, 21.549], [4.17, 5.926, 14.684], [5.341, 5.751, 21.841], [9.473, 3.214, 17.238], [8.794, 3.028, 19.717], [8.872, 0.267, 19.772], [1.946, 0.2, 19.702], [1.841, 7.191, 23.366], [8.991, 5.643, 19.654], [5.34, 0.502, 21.839], [8.841, 7.19, 23.365], [9.122, 8.265, 18.779], [1.66, 5.436, 19.814], [3.589, 4.337, 21.358], [0.0, 4.199, 19.269], [7.091, 9.588, 21.354], [8.559, 1.695, 18.255], [3.589, 9.587, 21.356], [3.755, 7.053, 18.85], [1.839, 9.632, 23.314], [1.841, 0.502, 21.84], [0.092, 6.865, 21.55], [8.841, 0.502, 21.838], [5.341, 1.941, 23.364], [5.341, 4.383, 23.316], [0.455, 5.566, 17.633], [-0.229, 0.558, 17.634], [7.091, 3.087, 22.94], [3.592, 1.615, 21.55], [2.637, 1.577, 17.161], [3.591, 6.864, 21.553], [7.089, 4.338, 21.356], [1.838, 4.382, 23.316], [7.324, 4.579, 19.242], [8.842, 5.752, 21.841], [5.484, 6.856, 17.698], [5.288, 5.149, 16.18], [5.701, 5.648, 19.522], [3.367, 9.049, 19.231], [2.965, 2.017, 18.965], [8.841, 4.38, 23.313], [2.397, 4.89, 14.424], [9.339, 6.737, 17.298], [5.342, 9.633, 23.313], [0.142, 9.675, 19.12], [1.918, 3.168, 13.564], [3.591, 3.087, 22.941], [6.331, 3.17, 11.706], [5.138, 3.375, 17.002], [0.526, 6.051, 13.753], [5.283, 1.635, 16.105], [2.935, 8.687, 15.5], [4.118, 7.797, 14.113], [1.192, 2.691, 19.289], [1.03, 1.287, 16.15], [7.483, 9.275, 19.29], [1.505, 8.286, 18.769], [5.949, 7.238, 11.625], [3.474, 9.425, 17.289], [1.12, 9.976, 15.252], [6.758, 3.039, 18.065], [9.637, 5.705, 15.26], [9.247, 3.771, 15.348], [5.83, 8.521, 14.534], [4.544, 1.124, 14.563], [0.614, 2.947, 10.049], [7.682, 5.257, 12.338]]}, "run_times": ["melt and quench of 2 cells with the learned potential PET-MAD, 64 runs (164 atoms): 2,057 to 5,938 s each on 4 vCPUs (AMD EPYC, Intel Xeon).", "r²SCAN relaxation, 128 runs (164 atoms): 103 to 852 s each on 16 vCPUs (AMD EPYC, Intel Xeon).", "HSE06 single point, 4 runs (164 atoms): 403 to 654 s each on 16 vCPUs (AMD EPYC)."]}